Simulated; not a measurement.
{"formula": "HfS2", "space_group": "P-3m1", "property": "a dopant's or impurity's charge states, levels and formation energy", "of": {"defect": "P on S's site"}, "series": ["Guests on S's site in HfS2 (P-3m1)", "P on S's site in different crystals"], "results": {"r²SCAN+rVV10": {"method": {"name": "r²SCAN+rVV10 supercell at one k-point, searched from several starting structures in PBEsol, corrected for its size, and set against HSE06's band edges, with the energies of the states that are stable or nearly so from a larger supercell of 108 atoms at four k-points", "program": "VASP 6.6.1 for the supercells and the alignment of the band edges, and our DFT code for the host's permittivities, gap in HSE06 and competing phases, with our own scripts for the search, the relaxations and the size correction", "known_error": "As it's run here, 23 levels of single acceptors were 0.20 eV from measured ones on average, or 48% of their mean depth, and mostly too deep. It gave no value for 1 more, which may be the harder ones. The tests of the method as it's run here weren't blind: the calculation, and our rules for which values count, were refined after results on those cases had been seen, though nothing was fitted to them. With earlier builds and no larger supercell, a blind test missed our pass mark on 15 acceptors, whose depths were 0.20 eV from measured ones on average (75% of the mean depth), and mostly too large. Formation energies were checked only for 8 interstitial 3d metals in Si, and were 0.43 eV (16%) from measured ones on average, and mostly too low.", "formation_energies": "They are VASP's, all lowered by 0.03 eV, which is our DFT code's difference from it on single points at a charge of −1, each with its own elements. That is because VASP's PAW files here are lighter."}, "values": {"host_band_gap_in_HSE06_eV": 1.85, "stable_charges": null, "transition_levels": [{"charges": "+3/+1", "above_valence_band_eV": null, "below_conduction_band_eV": null}, {"charges": "+1/0", "above_valence_band_eV": null, "below_conduction_band_eV": null}, {"charges": "0/-1", "above_valence_band_eV": 0.58, "below_conduction_band_eV": 1.27}], "formation_energy_with_fermi_level_at_valence_band_top_eV": {"+3": 0.9, "+2": 1.31, "+1": null, "0": 1.88, "-1": 2.46}, "formation_energy_with_fermi_level_in_mid_gap_eV": 1.53, "growth_for_these_energies": {"favours_the_defect": "most", "chemical_potentials_from_elements_at_0_K_eV": {"P": 0.0, "S": -1.04}, "in_equilibrium_with": ["solid HfPS from Alexandria"]}, "unpaired_electrons": {"+3": 0, "+1": 0, "0": 1, "-1": 0}}, "bader_charges": {"method": "Bader's partition of r²SCAN+rVV10's density in our DFT code, on VASP's structures and spins, in units of e. They are usually much smaller than formal charges.", "by_the_cell's_charge": {"+3": {"guest": 0.17, "atom_that_it_replaces": -1.12, "nearest_neighbours": [{"element": "S", "count": 2, "mean_charge": -0.93, "in_the_perfect_crystal": -1.12}]}, "0": {"guest": -1.01, "atom_that_it_replaces": -1.12, "nearest_neighbours": [{"element": "Hf", "count": 3, "mean_charge": 2.18, "in_the_perfect_crystal": 2.25}]}, "−1": {"guest": -1.28, "atom_that_it_replaces": -1.12, "nearest_neighbours": [{"element": "Hf", "count": 3, "mean_charge": 2.15, "in_the_perfect_crystal": 2.25}]}}}, "second_code": {"method": "Our DFT code repeated the stable states in r²SCAN+rVV10 as single points on VASP's structures and spins, with its own PAW files and its own energies of the elements. It then searched each for a lower electronic state, with the spin free and the atoms held. The structures, the band edges, any change in a larger supercell and any hydrogen-like estimate are taken from the first calculation, so those aren't checked.", "levels_above_valence_band": {"(0/−1)": {"VASP_eV": 0.58, "dft_eV": 0.56, "difference_as_percent_of_the_gap": -1.0}}, "formation_energy_from_the_elements_in_mid_gap": {"VASP_eV": 2.6, "dft_eV": 2.57, "difference_as_percent": -1.1}, "search_by_charge": {"+3": "It found no state more than 0.05 eV lower.", "0": "It found no state more than 0.05 eV lower.", "−1": "It found no state more than 0.05 eV lower."}}, "g0w0": {"method": "Our DFT code ran G₀W₀ from r²SCAN, without spin–orbit coupling, on the host's own cell, with a k-mesh of 5×5×3, and on the defect's closed shells, with the supercell's 54 sites and one k-point. A closed shell's quasiparticle gives the level with the atoms held, and our own code corrects that for the cell's size, taking its charge as a point. VASP's energy of the relaxation that follows is added where an electron leaves, and subtracted where one arrives. A level that takes several electrons at once is the mean of its steps. These levels weren't converged in the cell's size or checked against measurements, and a d or f level can depend strongly on the functional from which G₀W₀ starts.", "host's_gap_eV": 2.16, "levels": {"(0/−1)": {"r²SCAN+rVV10's_level_as_percent_of_HSE06's_gap": 31, "G₀W₀'s_level_above_its_valence_band_eV": 0.63, "as_percent_of_its_gap": 29, "steps": [{"from_charge": -1, "to_charge": 0, "G₀W₀'s_level_with_the_atoms_held_eV": 0.33, "r²SCAN+rVV10's_relaxation_energy_eV": 0.35, "change_in_a_larger_supercell_eV": -0.04}]}}}}, "HSE06": {"method": {"name": "HSE06 supercell at one k-point, with the atoms relaxed from where r²SCAN+rVV10 left them after a search in PBEsol, and corrected for its size, with r²SCAN+rVV10's changes of energy in a larger supercell of 108 atoms at four k-points", "program": "Our DFT code, after the semilocal runs in VASP 6.6.1, with our own scripts for the search, the relaxations and the size correction", "known_error": "As it's run here, 22 levels of single acceptors were 0.12 eV from measured ones on average, or 29% of their mean depth. It gave no value for 2 more, which may be the harder ones. The tests of the method as it's run here weren't blind: the calculation, and our rules for which values count, were refined after results on those cases had been seen, though nothing was fitted to them."}, "values": {"host_band_gap_eV": 1.86, "stable_charges": null, "transition_levels": [{"charges": "+3/0", "above_valence_band_eV": null, "below_conduction_band_eV": null}, {"charges": "0/-1", "above_valence_band_eV": 0.56, "below_conduction_band_eV": 1.31}], "capture_of_a_carrier": {"doubt": "In r²SCAN+rVV10 a larger supercell with four k-points makes the relaxation energy 26% lower. If the defect's level is nearly degenerate, those four can hide a real Jahn–Teller distortion, and that cell's value may itself be too low. Neither cell's value is known to be right. This capture's own is the first cell's, so it and the distance, Huang–Rhys factor, barrier and emission that go with it can't be trusted. The zero-phonon line doesn't depend on it.", "charge_before": 0, "captures": "electron", "zero_phonon_line_eV": 1.31, "relaxation_energy_eV": 0.5, "mean_phonon_energy_meV": 27, "huang_rhys_factor": null, "classical_barrier_to_nonradiative_capture_eV": null, "emission_peak_if_radiative_eV": null, "emission_width_at_300_K_eV": null}}}, "DD-RSH-CAM": {"method": {"name": "DD-RSH-CAM supercell at one k-point, with the atoms relaxed from where r²SCAN+rVV10 left them after a search in PBEsol, and corrected for its size, with r²SCAN+rVV10's changes of energy in a larger supercell of 108 atoms at four k-points", "program": "Our DFT code, after the semilocal runs in VASP 6.6.1, with our own scripts for the search, the relaxations and the size correction", "known_error": "As it's run here, 20 levels of single acceptors were 0.53 eV from measured ones on average, or 122% of their mean depth, and mostly too deep. We count that as a miss. It gave no value for 4 more, which may be the harder ones. The tests of the method as it's run here weren't blind: the calculation, and our rules for which values count, were refined after results on those cases had been seen, though nothing was fitted to them."}, "values": {"host_band_gap_eV": 2.07, "stable_charges": null, "transition_levels": [{"charges": "+3/0", "above_valence_band_eV": null, "below_conduction_band_eV": null}, {"charges": "0/-1", "above_valence_band_eV": 0.68, "below_conduction_band_eV": 1.38}], "capture_of_a_carrier": {"doubt": "In r²SCAN+rVV10 a larger supercell with four k-points makes the relaxation energy 26% lower. If the defect's level is nearly degenerate, those four can hide a real Jahn–Teller distortion, and that cell's value may itself be too low. Neither cell's value is known to be right. This capture's own is the first cell's, so it and the distance, Huang–Rhys factor, barrier and emission that go with it can't be trusted. The zero-phonon line doesn't depend on it.", "charge_before": 0, "captures": "electron", "zero_phonon_line_eV": 1.38, "relaxation_energy_eV": 0.47, "mean_phonon_energy_meV": 27, "huang_rhys_factor": null, "classical_barrier_to_nonradiative_capture_eV": null, "emission_peak_if_radiative_eV": null, "emission_width_at_300_K_eV": null}}}}, "formation_energy_from_the_elements_in_mid_gap": {"about": "The guest comes from its element at 0 K, and any atom that it replaces returns to its own, so no compound limits their chemical potentials. The Fermi level is in the middle of HSE06's gap, and each method has its own lowest charge there. The elements have r²SCAN's structures and magnetic orders in each method, but for weak moments and moves worth under 0.05 eV, and any change that r²SCAN found in a larger supercell is added in each. Unless it's noted otherwise, the r²SCAN and rev-vdW-DF2 values are VASP's, shifted by our DFT code's difference from it on single points in r²SCAN. The HSE06 value comes from the same code and supercells as its levels, with no dispersion forces. The rev-vdW-DF2 value comes from single points in VASP on r²SCAN's structures and spins, at each charge within 0.5 eV of the lowest in r²SCAN. HSE06's and rev-vdW-DF2's formation energies haven't been checked against measurements.", "r²SCAN+rVV10": {"program": "VASP, shifted towards our DFT code", "charge": -1, "energy_eV": 2.57}, "HSE06": {"no_value": "It isn't settled in this method."}, "rev-vdW-DF2": {"program": "VASP, shifted towards our DFT code", "charge": -1, "energy_eV": 2.37}, "agreement": {"on_the_sign": "they agree", "spread_eV": 0.2, "spread_as_percent_of_the_mean_size": 8}}, "explaining_quantities": {"about": "These are for the first supercell, and the charges that came out stable, except those whose energy is only an estimate. Each functional relaxes from the last one's structure, and stops once it's predicted to gain under 8 meV more (16 in r²SCAN, after its first step), so distances may be a few hundredths of an Å off its own minimum, or still the last one's. One k-point can split bonds that should be equal, by as much as 6% for a soft centre in a narrow gap, and so a splitting of that size doesn't show a real distortion. A guest's move off its site may be false too. Orbitals are Kohn–Sham ones at the supercell's one k-point, which misses the band edges, and count from that functional's own valence-band top with no correction for the cell's charge, so they aren't transition levels. The nearest atoms needn't all be bonded.", "host_band_edges_on_r²SCAN+rVV10's_structure_with_the_mean_potentials_aligned": {"r²SCAN+rVV10": {"valence_band_top_eV": 0.0, "conduction_band_bottom_eV": 1.35}, "HSE06": {"valence_band_top_eV": -0.3, "conduction_band_bottom_eV": 1.55}}, "host_static_permittivity_in_r²SCAN_principal_values": [5.4, 35.5, 35.5], "r²SCAN+rVV10": {"moments_and_shares": "within VASP's atomic spheres", "nearest_atoms_of_the_replaced_atom_Å": {"Hf": [2.54, 2.54, 2.54]}, "by_charge": {"+3": {"is_settled": false, "nearest_atoms_Å": {"S": [2.14, 2.17], "Hf": [2.71]}, "guest_off_its_site_Å": 1.69, "largest_move_of_a_host_atom_Å": 0.48, "the_cell's_moment_μB": 0, "highest_filled_orbital": {"eV": -0.18, "percent_on_the_guest": 24}, "lowest_empty_orbital": {"eV": 1.2, "percent_on_the_guest": 8}}, "0": {"is_settled": false, "nearest_atoms_Å": {"Hf": [2.58, 2.58, 2.59]}, "guest_off_its_site_Å": 0.06, "largest_move_of_a_host_atom_Å": 0.07, "the_cell's_moment_μB": 1, "moment_on_the_guest_μB": 0.28, "highest_filled_orbital": {"eV": -0.01, "percent_on_the_guest": 23}, "lowest_empty_orbital": {"eV": 0.59, "percent_on_the_guest": 30}}, "-1": {"is_settled": false, "no_atom_moved_in_this_functional": true, "nearest_atoms_Å": {"Hf": [2.5, 2.51, 2.52]}, "guest_off_its_site_Å": 0.12, "largest_move_of_a_host_atom_Å": 0.1, "the_cell's_moment_μB": 0, "highest_filled_orbital": {"eV": 0.23, "percent_on_the_guest": 23}, "lowest_empty_orbital": {"eV": 1.49, "percent_on_the_guest": 0}}}}, "HSE06": {"moments_and_shares": "Hirshfeld's and Voronoi's, in our DFT code", "nearest_atoms_of_the_replaced_atom_Å": {"Hf": [2.54, 2.54, 2.54]}, "by_charge": {"+3": {"is_settled": false, "nearest_atoms_Å": {"S": [2.13, 2.17], "Hf": [2.71]}, "guest_off_its_site_Å": 1.69, "largest_move_of_a_host_atom_Å": 0.48, "the_cell's_moment_μB": 0, "highest_filled_orbital": {"eV": -0.19, "percent_on_the_guest": 31}, "lowest_empty_orbital": {"eV": 1.75, "percent_on_the_guest": 8}}, "0": {"is_settled": false, "nearest_atoms_Å": {"Hf": [2.58, 2.58, 2.58]}, "guest_off_its_site_Å": 0.05, "largest_move_of_a_host_atom_Å": 0.06, "the_cell's_moment_μB": 1, "moment_on_the_guest_μB": 0.53, "highest_filled_orbital": {"eV": -0.03, "percent_on_the_guest": 31}, "lowest_empty_orbital": {"eV": 1.02, "percent_on_the_guest": 42}}, "-1": {"is_settled": false, "nearest_atoms_Å": {"Hf": [2.5, 2.51, 2.51]}, "guest_off_its_site_Å": 0.11, "largest_move_of_a_host_atom_Å": 0.11, "the_cell's_moment_μB": 0, "highest_filled_orbital": {"eV": 0.24, "percent_on_the_guest": 30}, "lowest_empty_orbital": {"eV": 2.0, "percent_on_the_guest": 0}}}}, "DD-RSH-CAM": {"moments_and_shares": "Hirshfeld's and Voronoi's, in our DFT code", "nearest_atoms_of_the_replaced_atom_Å": {"Hf": [2.54, 2.54, 2.54]}, "by_charge": {"+3": {"is_settled": false, "nearest_atoms_Å": {"S": [2.13, 2.16], "Hf": [2.71]}, "guest_off_its_site_Å": 1.7, "largest_move_of_a_host_atom_Å": 0.48, "the_cell's_moment_μB": 0, "highest_filled_orbital": {"eV": -0.15, "percent_on_the_guest": 33}, "lowest_empty_orbital": {"eV": 1.96, "percent_on_the_guest": 8}}, "0": {"is_settled": false, "nearest_atoms_Å": {"Hf": [2.58, 2.58, 2.59]}, "guest_off_its_site_Å": 0.06, "largest_move_of_a_host_atom_Å": 0.06, "the_cell's_moment_μB": 1, "moment_on_the_guest_μB": 0.52, "highest_filled_orbital": {"eV": 0.0, "percent_on_the_guest": 32}, "lowest_empty_orbital": {"eV": 1.23, "percent_on_the_guest": 41}}, "-1": {"is_settled": false, "no_atom_moved_in_this_functional": true, "nearest_atoms_Å": {"Hf": [2.51, 2.52, 2.52]}, "guest_off_its_site_Å": 0.12, "largest_move_of_a_host_atom_Å": 0.1, "the_cell's_moment_μB": 0, "highest_filled_orbital": {"eV": 0.29, "percent_on_the_guest": 32}, "lowest_empty_orbital": {"eV": 2.21, "percent_on_the_guest": 0}}}}}, "structure": {"host": {"relaxed_in": "r²SCAN+rVV10", "relaxed_by": "our DFT code", "cell": {"a": 3.63, "c": 5.88}, "sites": [["Hf", "1a", 0, 0, 0], ["S", "2d", "1/3", "2/3", 0.2446]], "starting_structure": "a calculated one from the Materials Project"}, "defect_in_r²SCAN+rVV10": {"supercell_vectors_Å": [[10.891, 0.0, 0.0], [5.446, 9.432, 0.0], [0.0, 0.0, 11.76]], "the_16_nearest_atoms_from_the_guest_by_charge_Å": {"+3, not settled": [["S", -0.25, -0.3, 2.1], ["S", -2.1, 0.14, -0.52], ["Hf", -0.51, 1.58, -2.14], ["Hf", 1.23, -1.84, -1.86], ["S", -0.68, -2.96, -0.6], ["S", -0.4, -0.65, -3.37], ["S", -0.47, 3.53, -0.59], ["Hf", -2.32, -1.87, -2.24], ["S", 1.46, 2.69, 2.31], ["S", 3.28, -0.42, 2.28], ["S", -2.18, 2.7, 2.32], ["S", 3.15, -2.73, -0.52], ["Hf", -0.35, 1.76, 3.81], ["Hf", 3.37, 1.52, -2.19], ["Hf", 1.55, -1.53, 3.74], ["S", 1.36, 2.41, -3.45]], "0, not settled": [["Hf", -1.85, 1.07, -1.44], ["Hf", 0.0, -2.13, -1.45], ["Hf", 1.85, 1.07, -1.46], ["S", -1.79, -1.03, -2.86], ["S", 0.0, 2.08, -2.87], ["S", 1.8, -1.04, -2.88], ["S", 1.78, -1.05, 2.95], ["S", -0.03, 2.08, 2.95], ["S", -1.83, -1.04, 2.95], ["S", 3.65, 0.0, -0.03], ["S", 1.84, -3.16, -0.03], ["S", 1.82, 3.17, -0.03], ["S", -1.83, -3.16, -0.03], ["S", -3.66, 0.0, -0.02], ["S", -1.82, 3.18, -0.02], ["Hf", -3.63, -2.09, -1.45]], "-1, not settled": [["Hf", 1.76, 1.01, -1.47], ["Hf", -1.77, 1.02, -1.46], ["Hf", 0.0, -2.04, -1.47], ["S", 1.79, -1.05, 2.9], ["S", -0.02, 2.08, 2.9], ["S", -1.83, -1.05, 2.91], ["S", -1.82, -1.05, -2.95], ["S", 0.0, 2.1, -2.96], ["S", 1.82, -1.05, -2.96], ["S", 1.83, 3.17, -0.11], ["S", 3.66, 0.0, -0.11], ["S", -1.83, 3.17, -0.11], ["S", -3.66, 0.0, -0.11], ["S", -1.83, -3.18, -0.11], ["S", 1.84, -3.17, -0.11], ["Hf", 3.62, -2.09, -1.53]]}}}, "notes": {"on all the methods": ["Charges from +3 to −1 were calculated, in a supercell of 54 atoms whose images lie 10.9 Å apart. There, at one mean-value k-point, away from Γ, VASP relaxed 70 defect structures with PBEsol, and then, with r²SCAN+rVV10, the best at each charge that the defect held. A relaxation stops, often at its first step in the second functional, once it is predicted to gain under 4 meV more in the first or 8 meV in the second (16 after its first step), and that gain is counted. One that runs out of steps may have up to 50 meV left. The size correction (after Kumagai and Oba) uses a static permittivity of 5 to 36 by axis. Of the structures in PBEsol, 36 began from random distortions, at charges of +3, +2, +1, 0 and −1. Where PBEsol left other forms near the best there, the lowest few were relaxed in r²SCAN+rVV10 too. Last, nine in PBEsol began from the best structure of a nearby charge. That stage found no clearly lower state that is counted. Since the first supercell's size can decide between close structures, two more of them, at charges of +3 and +2, were relaxed in r²SCAN+rVV10 in a larger one too. No clearly lower state came of that.", "Only the nearest neighbours are listed, so longer bonds may be left out.", "Every value leaves out spin–orbit coupling, which in r²SCAN+rVV10 hardly changes the host's gap.", "The host was relaxed with its symmetry kept. On a coarser k-mesh that both codes took, VASP's gap with the supercell's PAW files differs from our DFT code's in HSE06 by −0.019 eV (−1.0%), and in DD-RSH-CAM by −0.070 eV (−3.4%). The conduction-band bottom is set by our DFT code's gap, so depths below it from VASP's cells would change by as much against VASP's own.", "DD-RSH-CAM's share of exact exchange comes from the electronic permittivity in r²SCAN, and wasn't made self-consistent. Fitted to the screening in the random-phase approximation on r²SCAN's bands, its inverse range is 1.31 Å⁻¹.", "The search can still miss a lower structure. In 91 settled defects of a random sample, twelve further random starting structures at each charge that they held lowered the least energy at some Fermi level by over 0.1 eV in 11, in r²SCAN's first supercell. The median of those falls was 0.4 eV (17% of the gap), and the largest 1.9 eV. Counting unstable charges too, 27 of 424 states fell by over 0.1 eV. This record's values include no such further random structures.", "To scale any error here, 0.1 eV is 5.4% of this crystal's gap in HSE06. The tests and other runs of ours that the methods' notes cite mostly used earlier builds of the programs."], "on r²SCAN+rVV10": ["Aligned by the mean electrostatic potential, HSE06's valence-band top lies 0.30 eV below r²SCAN+rVV10's, and its conduction-band bottom 0.20 eV above r²SCAN+rVV10's, whose gap is 1.35 eV with the supercell's settings. Unless it is said below, a deep level stays put while those edges move, so its depth changes by that edge's shift.", "With r²SCAN+rVV10, VASP also relaxed the states that are stable or nearly so in a larger supercell, of 108 atoms whose images lie 13.9 Å apart, and corrected them likewise. That changed their energies by +0.50 eV at +3, +0.38 eV at +2, +0.19 eV at +1, −0.04 eV at 0, −0.02 eV at 0 with the hole trapped and −0.08 eV at −1. In that cell they and the perfect crystal were last relaxed with four k-points in place of one, which by itself changed their energies by up to 0.02 eV, except that a state with a trapped or a widely spread carrier kept one, and takes that change from a state without it. The results include those changes, while the structures and the relaxation that follows a capture are the first cell's. Any other charge takes the change of the nearest one that was repeated without a trapped carrier. Counting from the valence-band top, the first cell alone gave (+3/0) at 0.51 eV; (0/−1) at 0.63 eV. Not all of that is settled. A still larger cell might move (+3/0) by up to as much again, either way.", "At a charge of −1, it has 3 Hf at 2.51 Å, where S had 3 Hf at 2.54 Å. At a charge of 0, with one unpaired electron and 46% of the atoms' spin on one P, it has 3 Hf at 2.58 Å, where S had 3 Hf at 2.54 Å. At a charge of +3, it has 2 S at 2.14 to 2.17 Å and 1 Hf at 2.71 Å, where S had 3 Hf at 2.54 Å (of which 2 Hf are now 2.89 to 4.29 Å away), and lies 1.7 Å off the site.", "At a charge of +1 it or the atoms near it can rearrange, but the best such structure that was found misses being stable by 0.19 eV where it comes nearest: it has 1 S at 2.21 Å and 2 Hf at 2.67 Å, where S had 3 Hf at 2.54 Å (of which 1 Hf is now 2.86 Å away), and lies 0.6 Å off the site, and one S atom has moved 1.0 Å towards the defect's site.", "The atoms then move, by 3.0 amu^½ Å in mass-weighted distance, and give 0.50 eV to phonons. Of that relaxation, 0.19 eV is the correction for the cell's size, mostly for the ions' polarisation beyond it. The motion and its forces are only those within the cell. By the forces that set off that motion, the phonons' mean energy is 25 meV. Any error in HSE06's gap passes into these energies. In our tests of an earlier version of this method in GaN, emission peaks were 0.15 to 0.9 eV too low, or 4 to 26% of its gap. In r²SCAN+rVV10 a larger supercell with four k-points makes the relaxation energy 26% lower. If the defect's level is nearly degenerate, those four can hide a real Jahn–Teller distortion, and that cell's value may itself be too low. Neither cell's value is known to be right. This capture's own is the first cell's, so it and the distance, Huang–Rhys factor, barrier and emission that go with it can't be trusted. The zero-phonon line doesn't depend on it.", "The closed shell at a charge of +1 came out unstable beside a stable open one, from whose structure it may not have been started. So a lower form or spin of it may have been missed, and its energy and levels aren't settled.", "These numbers aren't settled, and are only for information. The charges that came out stable are +3, 0 and −1. With the Fermi level at the valence-band top, the formation energy came out at 1.74 eV at a charge of +1. Counted from the valence-band top, the runs put the level (+3/0) at 0.33 eV.", "The chemical potentials rest on energies at 0 K in r²SCAN+rVV10, by our DFT code, of the elements, the host and any competing phases, each relaxed within its symmetry and searched for lower magnetic states in small cells. Those phases were picked from lists of known and predicted crystals by earlier calculations and learned potentials' estimates, so one may have been missed. Unmeasured cells that seem to be only the host with a little of the guest weren't counted.", "The formation energy depends only on the difference between the two chemical potentials, and other pairs may give the same.", "The potentials depend on a compound of which our lists have no measured structure. If it isn't really so stable, the defect would usually cost less."], "on HSE06": ["Our DFT code then relaxed the perfect cell and seven of the defect's structures in HSE06, on the same lattice but without dispersion forces. The perfect cell's atoms moved by up to 0.01 Å, which gained 0.01 eV, and the defect's structures were given the same moves beforehand. The valence-band top and the gap of 1.86 eV are HSE06's by our DFT code for the crystal's own cell, whose atoms were relaxed likewise, but on a k-mesh and with its symmetry kept. That widened the gap by 0.01 eV.", "The study in r²SCAN has these doubts. The closed shell at a charge of +1 came out unstable beside a stable open one, from whose structure it may not have been started. So a lower form or spin of it may have been missed, and its energy and levels aren't settled. The hybrid started only from its structures, so a level beside a charge of +1 isn't settled here either.", "At each structure's end our DFT code searched for a lower electronic state, with the net spin free. The atoms were held in that search, so it can miss a state that is lower only once they have moved. For the states that count it found none more than 0.03 eV lower.", "With r²SCAN+rVV10, VASP also relaxed the states that are stable or nearly so in a larger supercell, of 108 atoms whose images lie 13.9 Å apart, and corrected them likewise. That changed their energies by +0.50 eV at +3, +0.38 eV at +2, +0.19 eV at +1, −0.04 eV at 0 and −0.08 eV at −1. In that cell they and the perfect crystal were last relaxed with four k-points in place of one, which by itself changed their energies by up to 0.02 eV, except that a state with a trapped or a widely spread carrier kept one, and takes that change from a state without it. HSE06 wasn't run in that cell, and its energies at those charges are given the same changes. A still larger cell might move a level by up to as much again, either way. Any other charge takes the change of the nearest one that was repeated without a trapped carrier. Where its own hole is spread and not trapped, that state takes the change of the one without it.", "As the Fermi level rises through the gap, the defect's charge seems to go from +3 to 0, then −1. (+3/0) isn't settled, and came out 0.43 eV above the valence-band top and 1.44 eV below the conduction-band bottom. It takes more than one electron at once (negative U), and there the charge +2 lies 0.14 eV higher and +1 lies 0.09 eV higher. (0/−1) lies 0.56 eV above the valence-band top and 1.31 eV below the conduction-band bottom.", "Counting from the valence-band top, the study from r²SCAN+rVV10's energies, in HSE06's gap of 1.85 eV on r²SCAN's structure, has (+3/0) at 0.33 eV; (0/−1) at 0.58 eV. Not all of that study's levels are settled.", "At a charge of −1, it has 3 Hf at 2.50 Å, where S had 3 Hf at 2.55 Å. At a charge of 0, with one unpaired electron and 52% of the atoms' spin on one P, it has 3 Hf at 2.58 Å, where S had 3 Hf at 2.55 Å. At a charge of +3, it has 2 S at 2.13 to 2.17 Å and 1 Hf at 2.71 Å, where S had 3 Hf at 2.55 Å (of which 2 Hf are now 2.89 to 4.32 Å away), and lies 1.7 Å off the site.", "At a charge of +1 it can rearrange, but the best such structure that was found misses being stable by 0.09 eV where it comes nearest: it has 1 S at 2.20 Å and 2 Hf at 2.67 Å, where S had 3 Hf at 2.55 Å (of which 1 Hf is now 2.86 Å away), and lies 0.5 Å off the site, and one S atom has moved 1.0 Å towards the defect's site.", "The defect's own relaxation in HSE06 gained 0.03 eV at +3, 0.03 eV at +2, 0.03 eV at +1, 0.02 eV at 0 and 0.01 eV at −1.", "At a charge of 0 the defect can capture an electron from the conduction-band bottom, which frees 1.31 eV. The atoms then move, by 3.0 amu^½ Å in mass-weighted distance, and give 0.50 eV to phonons. Of that relaxation, 0.19 eV is the correction for the cell's size, mostly for the ions' polarisation beyond it. The motion and its forces are only those within the cell. By the forces that set off that motion, the phonons' mean energy is 27 meV. Any error in HSE06's gap passes into these energies. This hybrid's light, as it's calculated here, wasn't checked against measurement. In r²SCAN+rVV10 a larger supercell with four k-points makes the relaxation energy 26% lower. If the defect's level is nearly degenerate, those four can hide a real Jahn–Teller distortion, and that cell's value may itself be too low. Neither cell's value is known to be right. This capture's own is the first cell's, so it and the distance, Huang–Rhys factor, barrier and emission that go with it can't be trusted. The zero-phonon line doesn't depend on it."], "on DD-RSH-CAM": ["Our DFT code then relaxed the perfect cell and seven of the defect's structures in DD-RSH-CAM, on the same lattice but without dispersion forces. The perfect cell's atoms moved by up to 0.01 Å, which gained 0.02 eV, and the defect's structures were given the same moves beforehand. The valence-band top and the gap of 2.07 eV are DD-RSH-CAM's by our DFT code for the crystal's own cell, whose atoms were relaxed likewise, but on a k-mesh and with its symmetry kept. That hardly changed the gap. DD-RSH-CAM's share of exact exchange falls from 100% at short range to 13% at long range, which is the inverse of the crystal's electronic permittivity, and is half way between at 0.4 Å. Where a band edge is made of d levels whose shell isn't full, DD-RSH-CAM's gap can be far too wide: by 1 to 3 eV in the monoxides from MnO to NiO (Liu et al., 2020, J. Phys.: Condens. Matter 32, 015502). In our tests it is 0.7 eV too wide in TiO₂, whose shell is empty, and in LiCoO₂, whose cobalt has no moment, it is 6.5 eV where HSE06 gives 4.2.", "The study in r²SCAN has these doubts. The closed shell at a charge of +1 came out unstable beside a stable open one, from whose structure it may not have been started. So a lower form or spin of it may have been missed, and its energy and levels aren't settled. The hybrid started only from its structures, so a level beside a charge of +1 isn't settled here either.", "At each structure's end our DFT code searched for a lower electronic state, with the net spin free. The atoms were held in that search, so it can miss a state that is lower only once they have moved. For the states that count it found none more than 0.03 eV lower.", "With r²SCAN+rVV10, VASP also relaxed the states that are stable or nearly so in a larger supercell, of 108 atoms whose images lie 13.9 Å apart, and corrected them likewise. That changed their energies by +0.50 eV at +3, +0.38 eV at +2, +0.19 eV at +1, −0.04 eV at 0 and −0.08 eV at −1. In that cell they and the perfect crystal were last relaxed with four k-points in place of one, which by itself changed their energies by up to 0.02 eV, except that a state with a trapped or a widely spread carrier kept one, and takes that change from a state without it. DD-RSH-CAM wasn't run in that cell, and its energies at those charges are given the same changes. A still larger cell might move a level by up to as much again, either way. Any other charge takes the change of the nearest one that was repeated without a trapped carrier. Where its own hole is spread and not trapped, that state takes the change of the one without it.", "As the Fermi level rises through the gap, the defect's charge seems to go from +3 to 0, then −1. (+3/0) isn't settled, and came out 0.56 eV above the valence-band top and 1.51 eV below the conduction-band bottom. It takes more than one electron at once (negative U), and there the charge +2 lies 0.14 eV higher and +1 lies 0.09 eV higher. (0/−1) lies 0.68 eV above the valence-band top and 1.38 eV below the conduction-band bottom.", "Counting from the valence-band top, the study from r²SCAN+rVV10's energies, in HSE06's gap of 1.9 eV, has (+3/0) at 0.33 eV; (0/−1) at 0.58 eV. Not all of that study's levels are settled.", "At a charge of −1, it has 3 Hf at 2.51 Å, where S had 3 Hf at 2.55 Å. At a charge of 0, with one unpaired electron and 52% of the atoms' spin on one P, it has 3 Hf at 2.58 Å, where S had 3 Hf at 2.55 Å. At a charge of +3, it has 2 S at 2.13 to 2.16 Å and 1 Hf at 2.71 Å, where S had 3 Hf at 2.55 Å (of which 2 Hf are now 2.90 to 4.33 Å away), and lies 1.7 Å off the site.", "At a charge of +1 it can rearrange, but the best such structure that was found misses being stable by 0.09 eV where it comes nearest: it has 1 S at 2.20 Å and 2 Hf at 2.67 Å, where S had 3 Hf at 2.55 Å (of which 1 Hf is now 2.87 Å away), and lies 0.6 Å off the site, and one S atom has moved 1.0 Å towards the defect's site.", "The defect's own relaxation in DD-RSH-CAM gained 0.02 eV at +3, 0.02 eV at +2, 0.02 eV at +1, 0.01 eV at 0 and 0.00 eV at −1.", "At a charge of 0 the defect can capture an electron from the conduction-band bottom, which frees 1.38 eV. The atoms then move, by 2.8 amu^½ Å in mass-weighted distance, and give 0.47 eV to phonons. Of that relaxation, 0.19 eV is the correction for the cell's size, mostly for the ions' polarisation beyond it. The motion and its forces are only those within the cell. By the forces that set off that motion, the phonons' mean energy is 27 meV. Any error in DD-RSH-CAM's gap passes into these energies. This hybrid's light, as it's calculated here, wasn't checked against measurement. In r²SCAN+rVV10 a larger supercell with four k-points makes the relaxation energy 26% lower. If the defect's level is nearly degenerate, those four can hide a real Jahn–Teller distortion, and that cell's value may itself be too low. Neither cell's value is known to be right. This capture's own is the first cell's, so it and the distance, Huang–Rhys factor, barrier and emission that go with it can't be trusted. The zero-phonon line doesn't depend on it."]}, "run_times": ["HSE06 single point, with a search for lower states, in our DFT code, 2 runs (54 atoms): 154 to 207 s each on 8 vCPUs (AMD EPYC, Intel Xeon).", "HSE06 relaxation, with a search for lower states, in our DFT code, 8 runs (54 atoms): 173 to 915 s each on 8 vCPUs (AMD EPYC, Intel Xeon).", "HSE06 band edges of the host in our DFT code (3 atoms): 7 s on 16 vCPUs (AMD EPYC).", "HSE06 relaxation of the host's own cell in our DFT code (3 atoms): 13 s on 8 vCPUs (Intel Xeon).", "HSE06 band edges of the host in our DFT code (3 atoms): 11 s on 8 vCPUs (AMD EPYC).", "DD-RSH-CAM single point, with a search for lower states, in our DFT code, 2 runs (54 atoms): 289 to 353 s each on 8 vCPUs (AMD EPYC, Intel Xeon).", "DD-RSH-CAM relaxation, with a search for lower states, in our DFT code, 8 runs (54 atoms): 166 to 2,069 s each on 8 vCPUs (AMD EPYC, Intel Xeon).", "DD-RSH-CAM band edges of the host in our DFT code (3 atoms): 7 s on 16 vCPUs (AMD EPYC).", "DD-RSH-CAM relaxation of the host's own cell in our DFT code (3 atoms): 11 s on 8 vCPUs (AMD EPYC).", "DD-RSH-CAM band edges of the host in our DFT code (3 atoms): 16 s on 8 vCPUs (Intel Xeon).", "HSE06 single point of a reference in our DFT code, 2 runs (4 to 32 atoms): 9 to 44 s each on 8 vCPUs (AMD EPYC).", "r²SCAN+rVV10 single point, with a search for lower states, in our DFT code, 4 runs (54 atoms): 75 to 132 s each on 8 vCPUs (Intel Xeon).", "r²SCAN+rVV10 single point of a reference in our DFT code, 2 runs (4 to 32 atoms): 5 to 6 s each on 8 vCPUs (AMD EPYC, Intel Xeon).", "G₀W₀ of the host in our DFT code (3 atoms): 8 s on 16 vCPUs (AMD EPYC).", "G₀W₀ of a doped supercell in our DFT code, 3 runs (54 atoms): 65 to 79 s each on 16 vCPUs (AMD EPYC)."]}